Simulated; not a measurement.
{"formula": "Sr2GaGeTe5", "space_group": "Cmc2_1", "property": "Bader charges", "method": {"name": "r²SCAN+rVV10, with Bader's analysis of the density", "program": "our DFT code", "known_error": "In our tests on over 100 crystals, our DFT code's and VASP's mean charges of an element differed by 0.01 e in the median, and by about 0.3 e at most, in perchlorates, where our DFT code's match a calculation with all the electrons."}, "notes": ["Sites are numbered by element in the order of the structure's list, and are given only where an element's atoms differ by 0.05 e or more.", "A Bader charge is not an oxidation state: in a salt it's usually smaller, and in an alloy it also counts how the atoms share the space.", "Our own script averages the atoms' charges, and gives any maximum of the density on a bond between two like atoms of a non-metal or metalloid to those atoms.", "Electrons between the atoms, as in an electride, count as an atom's unless the density has a maximum there.", "The values leave out spin–orbit coupling."], "structure": {"cell": {"a": 4.278, "b": 20.186, "c": 13.172}, "sites": [["Sr", "4a", 0, 0.11, 0], ["Sr", "4a", 0, 0.1234, 0.3777], ["Ga", "4a", 0, 0.4293, 0.2338], ["Ge", "4a", 0, 0.2264, 0.6556], ["Te", "4a", 0, 0.049, 0.6205], ["Te", "4a", 0, 0.2759, 0.0089], ["Te", "4a", 0, 0.3065, 0.3119], ["Te", "4a", 0, 0.3576, 0.6854], ["Te", "4a", 0, 0.4978, 0.4]], "relaxed_in": "r²SCAN+rVV10", "starting_structure": "a calculated one from the Alexandria database"}, "values": {"mean_charges_e": {"Sr": 1.47, "Ga": 0.67, "Ge": 0.47, "Te": -0.82}, "charges_of_unlike_sites_e": {"Te1": -0.67, "Te2": -0.73, "Te3": -0.65, "Te4": -1.0, "Te5": -1.03}, "mean_basin_volumes_Å3": {"Sr": 20.3, "Ga": 17.6, "Ge": 20.2, "Te": 41.2}}, "ground_state": {"method": "r²SCAN+rVV10", "program": "our DFT code", "energy_above_hull_meV_per_atom": 61, "magnetic_order": "none"}, "run_times": {"this_property": ["Our DFT code, r²SCAN+rVV10 single point with Bader charges (18 atoms, 160 k-points): 77 s on 16 vCPUs (Intel Xeon)."]}}